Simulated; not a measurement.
{"formula": "SmRh2", "space_group": "Fd-3m", "property": "relaxed structure and ground state", "method": {"name": "LDA", "program": "our DFT code", "in_general": "The crystal is relaxed with density functional theory in our DFT code, a plane-wave PAW code, using LDA, the local density approximation, with spin. DFT starts from a learned potential's guess (PET-MAD or PET-OMat) where that lies near the starting structure, and from the starting structure too where the guess goes far. A few collinear magnetic orders are tried wherever a moment survives, and the relaxation keeps the starting symmetry unless such an order lowers it. All this is at 0 K, for perfectly ordered crystals, without zero-point energy, spin–orbit coupling, a Hubbard U or long-range dispersion forces.", "caveats": ["Holding 4f in the core can leave false steps in formation energy against La and Lu, which keep it in the valence. We haven't measured them in LDA. A frozen 4f shell overstates the lanthanides' contraction. In our r²SCAN tests against measured cells, insulators' volumes were typically 2% too large with Pr or Nd and 1 to 2% too small with Dy to Tm, against 0.5% too large with Y, La or Lu.", "Its PAW files were made for PBE, and in tests two programs' LDA formation energies typically differed by 0.01 eV per atom, and by 0.02 in oxides.", "Our PAW files hold the 4f electrons of Sm in the core, as those of a trivalent ion, so its 4f moments and levels are left out unless a method treats that shell by name."]}, "notes": ["Sm is calculated as trivalent, with its 4f electrons held in the core, so their moment and levels are left out. Its PAW file is pslibrary's, regenerated by Quantum ESPRESSO 7.5's atomic code with an added f projector that was set by agreement with VASP.", "Holding 4f in the core can leave false steps in formation energy against La and Lu, which keep it in the valence. We haven't measured them in LDA. A frozen 4f shell overstates the lanthanides' contraction. In our r²SCAN tests against measured cells, insulators' volumes were typically 2% too large with Pr or Nd and 1 to 2% too small with Dy to Tm, against 0.5% too large with Y, La or Lu."], "structure": {"origin_choice": 2, "cell": {"a": 7.434}, "sites": [["Sm", "8a", 0.125, 0.125, 0.125], ["Rh", "16d", 0.5, 0.5, 0.5]], "relaxed_in": "LDA", "starting_structure": "a measured one from the Crystallography Open Database", "before_relaxation": {"space_group": "Fd-3m", "origin_choice": 2, "cell": {"a": 7.54}, "sites": [["Sm", "8a", 0.125, 0.125, 0.125], ["Rh", "16d", 0.5, 0.5, 0.5]]}}, "values": {"volume_Å3_per_atom": 17.12, "density_g_per_cm3": 11.52, "formation_energy_eV_per_atom": -0.692, "band_gap_eV": 0.0, "magnetic_order_without_4f_moments": "none"}, "measured": ["Measured at an unlisted temperature: a = 7.540 Å (Zeitschrift für Metallkunde 64, 197, 1973; COD 1538084). The relaxed volume is 4.2% smaller."], "notes_on_the_results": {"notes": ["Relaxed SmRh₂: space group Fd-3m, 6 atoms in the primitive cell, 17.12 Å³ per atom, 11.52 g/cm³", "Neighbours: Sm has 12 Rh at 3.08 Å and 4 Sm at 3.22 Å. Rh has 6 Rh at 2.63 Å and 6 Sm at 3.08 Å [icosahedron].", "Formation energy: −0.692 eV per atom, from rhombohedral Sm (space group R-3m) and fcc Rh (space group Fm-3m).", "Magnetism: no moments. No lower state came from starting with parallel spins. Sm's 4f moment is left out, since its 4f electrons are held in the core.", "Band gap (LDA): none, so it is a metal. The density of states at the Fermi level, averaged over about 0.1 eV, is 0.45 per eV per atom."]}, "run_times": {"this_calculation": ["The learned potential PET-OMat, first guess at the structure, which DFT may not use (6 atoms): 7 s on 4 vCPUs (AMD EPYC).", "Our DFT code, LDA single point, 5 runs (6 atoms): from 2 s (5×5×5 k-mesh, spin-polarised) to 5 s (7×7×7 k-mesh, spin-polarised, light settings) on 4 vCPUs (AMD EPYC), summing to 17 s.", "Our DFT code, LDA relaxation (6 atoms, 7×7×7 k-mesh, 5 steps): 8 s on 4 vCPUs (AMD EPYC).", "Our DFT code, LDA single point with band energies (6 atoms, 432 k-points, bands at 83 k-points): 7 s on 4 vCPUs (AMD EPYC).", "Together these used 2.6 vCPU-minutes."]}}